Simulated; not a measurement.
{"formula": "AgMg2WO6", "space_group": "P1", "property": "dielectric response", "method": {"name": "r²SCAN finite displacements for the vibrations and the Born charges, by forces and Berry phases, and HSE06 perturbation theory for the electronic permittivity, at 0 K, in its magnetic order", "program": "dft", "known_error": "In our tests of this method on magnetic insulators in which HSE06 gave a value, most of them with a U, the electronic permittivity was typically 5% from the measured one (12 crystals, whose mean errors reached 10%), and the static one typically 7% (15, many measured at room temperature, whose mean errors reached 21%), but no tested crystal had a moment on a 4d or 5d metal."}, "notes": ["Perturbation theory here doesn't take r²SCAN with spin, so the electronic permittivity is HSE06's, on the same structure.", "The indices and the reflectance, at normal incidence, hold well below the gap and above the vibrations, and the polarisability is by Clausius and Mossotti's relation. A single permittivity is a mean over directions, and the single index and the reflectance follow from the mean electronic permittivity. The principal indices are listed lowest first, and the birefringence is their spread.", "Tensors have x along a and y in the plane of a and b, and a Born tensor is that of the atom at its site's listed position, with a row for each direction of the field. An element's sites are numbered in the structure's order.", "The listed frequencies are harmonic, at Γ and transverse, with each degenerate set given once. Stability away from Γ wasn't calculated.", "The static permittivity is for a cell that keeps its shape, so it leaves out any part from a piezoelectric strain.", "The values leave out spin–orbit coupling.", "The remaining notes are on the crystal's structure and ground state.", "r²SCAN can choose the wrong magnetic order, or give one to a crystal that really has none."], "caution": "Some of these results are doubtful; see the notes after them.", "structure": {"cell": {"a": 5.146, "b": 5.293, "c": 5.548, "alpha": 62.98, "beta": 89.65, "gamma": 61.29}, "sites": [["Ag", "1a", 0, 0, 0], ["Mg", "1a", 0.28, 0.4323, 0.8562], ["Mg", "1a", 0.782, 0.4368, 0.3603], ["W", "1a", 0.4881, 0.0266, 0.4669], ["O", "1a", 0.0888, 0.2411, 0.1747], ["O", "1a", 0.2143, 0.2119, 0.6518], ["O", "1a", 0.4325, 0.4494, 0.1929], ["O", "1a", 0.5269, 0.6122, 0.6206], ["O", "1a", 0.664, 0.9146, 0.1799], ["O", "1a", 0.8561, 0.905, 0.6653]], "relaxed_in": "r²SCAN", "starting_structure": "a calculated one from the Materials Project"}, "values": {"static_permittivity": 21.3, "electronic_permittivity": 5.69, "ionic_permittivity": 15.6, "refractive_index": 2.39, "principal_refractive_indices": [2.047, 2.411, 2.661], "birefringence": 0.615, "reflectance_below_the_gap": 0.168, "electronic_polarisability_Å3_per_formula_unit": 16.6, "static_permittivity_tensor": [[27.7, -1.2, 0.8], [-1.2, 13.9, 3.3], [0.8, 3.3, 22.2]], "electronic_permittivity_tensor": [[6.9, 0.65, -0.16], [0.65, 4.82, 0.71], [-0.16, 0.71, 5.37]], "born_charges_e": [{"site": "Ag", "mean": 2.31, "tensor": [[2.76, 0.66, -0.15], [-0.08, 1.73, 0.38], [-0.3, 0.29, 2.43]]}, {"site": "Mg1", "mean": 2.27, "tensor": [[2.35, -0.68, -0.19], [0.42, 2.02, -0.41], [0.13, -0.07, 2.44]]}, {"site": "Mg2", "mean": 2.18, "tensor": [[2.2, 0.93, 0.1], [-0.16, 2.62, 0.31], [-0.15, -0.09, 1.72]]}, {"site": "W", "mean": 7.66, "tensor": [[8.64, -3.16, -0.21], [1.41, 6.65, 1.3], [0.37, 1.21, 7.69]]}, {"site": "O1", "mean": -2.14, "tensor": [[-2.96, 0.58, -1.45], [-0.15, -1.26, -0.6], [-0.66, -0.13, -2.21]]}, {"site": "O2", "mean": -2.54, "tensor": [[-2.5, 1.3, 0.47], [1.0, -2.59, -1.11], [1.2, -1.53, -2.53]]}, {"site": "O3", "mean": -2.53, "tensor": [[-2.53, -0.21, 0.23], [-0.97, -2.5, 0.8], [0.2, 0.69, -2.56]]}, {"site": "O4", "mean": -2.35, "tensor": [[-2.12, -0.56, 0.76], [-0.96, -2.98, 0.62], [0.58, 0.85, -1.94]]}, {"site": "O5", "mean": -2.37, "tensor": [[-2.53, 1.21, 1.65], [0.17, -2.18, -0.81], [0.6, -0.79, -2.42]]}, {"site": "O6", "mean": -2.49, "tensor": [[-3.32, -0.07, -1.21], [-0.68, -1.52, -0.48], [-1.98, -0.42, -2.62]]}], "infrared_active_frequencies_cm-1": [110, 150, 166, 172, 200, 224, 234, 255, 256, 288, 299, 310, 337, 354, 361, 383, 402, 424, 454, 499, 530, 552, 562, 607, 635, 660, 795], "permittivity_that_each_adds": [1.28, 0.09, 0.59, 3.27, 2.15, 0.2, 0.28, 0.57, 0.25, 0.77, 1.32, 0.32, 0.34, 0.16, 0.02, 0.13, 0.42, 0.27, 0.99, 0.75, 0.49, 0.05, 0.02, 0.27, 0.2, 0.32, 0.04], "other_optical_frequencies_cm-1": [], "highest_polar_longitudinal_frequency_cm-1": 818}, "ground_state": {"method": "r²SCAN", "program": "dft", "energy_above_hull_meV_per_atom": 96, "magnetic_order": "ferromagnetic"}, "notes_on_the_results": {"notes": ["Of the 15.6 that the ions add to the mean permittivity, 3.27 comes from the vibration at 172 cm⁻¹ (kinetic energy 43% O, 30% Mg, 17% Ag and 11% W), 2.15 from that at 200 cm⁻¹ (58% O, 18% Mg and 17% W) and 1.32 from that at 299 cm⁻¹ (73% O and 21% Mg). The lowest vibration that adds 0.1 or more is at 110 cm⁻¹ (69% Ag, 16% W and 11% O), and adds 1.28. The polar vibrations' mean frequency, weighted by what each adds and taken over inverse squares, is 206 cm⁻¹.", "The lowest optical vibration's kinetic energy is 69% Ag, 16% W and 11% O, and the highest one's 100% O.", "Where the gap without exact exchange is narrow or closed, as it is here, HSE06's electronic permittivity can be far off.", "A comparison in PBEsol, with a U of 5 eV on Ag and 6.2 eV on W, on the crystal relaxed again, gave no result. In PBEsol+U the least direct gap is only 0.21 eV, under our limit of 0.3 eV, below which the response to a field may not be converged. That relaxation, and any run in PBEsol with phonons or Berry phases, count in this record's times, but not in its values.", "The remaining notes are on the crystal's structure and ground state.", "Learned potentials relaxed some other structures of this formula and put them higher, and DFT didn't calculate them, so one may still be lower.", "Without a U, the gap in r²SCAN of a compound with moments on an open d shell can be several times too narrow."]}, "run_times": {"this_property": ["r²SCAN finite-difference Γ-point phonons with their ground state (10 atoms, 7×7×7 k-mesh, spin-polarised): 13 min on 16 vCPUs (Intel Xeon).", "r²SCAN single point with Berry-phase polarisation, 61 runs (10 atoms, 7×7×7 k-mesh, spin-polarised): 9 to 40 s each on 16 vCPUs, summing to 23 min.", "HSE06 single point (10 atoms, 80 k-points, spin-polarised): 59 s on 16 vCPUs (Intel Xeon).", "HSE06 DFPT permittivity and Born charges with their ground state (10 atoms, 80 k-points, further k-points of its own for the field's response, spin-polarised): 4.8 min on 32 vCPUs (Intel Xeon).", "PBEsol+U single point, 4 runs (10 atoms, spin-polarised): from 12 s (48 k-points, light settings) to 27 s (100 k-points) on 4 vCPUs (Intel Xeon), summing to 67 s.", "PBEsol+U single point, 2 runs (10 atoms, spin-polarised): 25 s (384 k-points) and 38 s (7×7×7 k-mesh) on 16 vCPUs (Intel Xeon).", "PBEsol+U search for the lowest filling of the orbitals, 2 runs (10 atoms, 3×3×3 k-mesh, spin-polarised, light settings): 9 to 13 s each on 4 vCPUs (Intel Xeon).", "PBEsol+U relaxation (10 atoms, 180 k-points, spin-polarised, 8 steps): 54 s on 16 vCPUs (Intel Xeon).", "PBEsol+U single point with band energies, 2 runs (10 atoms, 7×7×7 k-mesh, spin-polarised): 20 s (bands at 22 k-points) and 50 s (bands at 586 k-points) on 16 vCPUs (Intel Xeon).", "Together these used 13 vCPU-hours."]}}